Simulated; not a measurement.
{"formula": "MgPd2In2", "space_group": "P-3m1", "property": "orbital make-up of the electronic states", "method": {"name": "r²SCAN, with Löwdin's projections of the states", "program": "our DFT code", "known_error": "In our tests on 61 crystals, our DFT code and VASP agreed within 0.05 eV on a centre and 1 point on a share nine times in ten, but another choice of orbitals often changes a share by 10 to 60% of itself, and typically moves a centre by 0.1 eV, or by 0.3 for an early metal's d and 0.7 for a metal's p."}, "notes": ["Our DFT code projects the states on free atoms' orbitals, made orthogonal by Löwdin's method, and our own script averages over energy, so counts and shares are approximate.", "A shell's centre is the mean energy of the middle 80% of its filled states, over all its element's atoms, and its marks are the means around their 10% and 90% points. Its count includes its share of the bonds, so a formally empty shell has one too.", "Energies are from the Fermi level, and states are counted down to −12 eV, or −17 for In 5s and In 5p. A shell may have gaps between its marks, so its centre is a mean and needn't be a level. Weight in a distant band can pull a mark far out, and the centre too.", "Densities of states are of both spins, and are converged to about 5%, except beside narrow peaks and in dips. Those at the Fermi level are averaged over about 0.1 eV, so beside a steep edge they take in its tail.", "The rest of the states lies in shells that aren't named, such as most elements' outer s, or in no orbital, as between the atoms. Most metals' empty p shells aren't projected on, so their neighbours' counts and shares take in part of that weight.", "These states are calculated without spin–orbit coupling, which would split In 5p."], "structure": {"cell": {"a": 4.505, "c": 5.493}, "sites": [["Mg", "1a", 0, 0, 0], ["Pd", "2d", "1/3", "2/3", 0.1504], ["In", "2d", "1/3", "2/3", 0.6508]], "relaxed_in": "r²SCAN", "starting_structure": "a calculated one from the Alexandria database"}, "values": {"filled_shells": {"Pd 4d": {"electrons_per_atom": 9.5, "centre_eV": -3.18, "lower_mark_eV": -4.5, "upper_mark_eV": -2.0}, "In 5s": {"electrons_per_atom": 1.2, "centre_eV": -5.87, "lower_mark_eV": -8.1, "upper_mark_eV": -1.5}, "In 5p": {"electrons_per_atom": 2.2, "centre_eV": -2.94, "lower_mark_eV": -6.5, "upper_mark_eV": -0.4}}, "states_at_the_fermi_level_per_eV_per_atom": 0.32, "mean_states_per_eV_per_atom_in_ranges_from_the_fermi_level": {"−1.5 to 0 eV": 0.42, "−0.3 to 0 eV": 0.41, "0 to 0.3 eV": 0.29, "0 to 1.5 eV": 0.24}, "shares_at_the_fermi_level_percent": {"In 5p": 54, "Pd 4d": 20, "In 5s": 9, "the rest": 17}, "states_at_the_fermi_level_per_eV_per_atom_of_its_element": {"Pd 4d": 0.16, "In 5s": 0.07, "In 5p": 0.44}}, "ground_state": {"method": "r²SCAN", "program": "our DFT code", "energy_above_hull_meV_per_atom": 0, "magnetic_order": "none"}, "notes_on_the_results": {"notes": ["Within 1.5 eV of the Fermi level the density of states, per eV and atom and averaged over about 0.1 eV, is highest (0.49) at −0.35 eV. Within 1.5 eV of the Fermi level it is lowest (0.19) at the upper end of that range."]}, "run_times": {"this_property": ["Our DFT code, r²SCAN single point with density of states (5 atoms, 567 k-points, 3,468-point k-mesh for the density of states): 32 s on 4 vCPUs (AMD EPYC)."]}}